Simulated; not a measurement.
{"formula": "C13H11N3O2Os", "space_group": "P-1", "property": "band gap", "method": {"name": "HSE06, without phonons or spin–orbit coupling, but for the values that name the coupling", "program": "dft", "known_error": ""}, "notes": ["If this gap lies between the filled and the empty d levels of Os, excitations within that shell can absorb light far below it.", "HSE06's band edges were sought on its k-mesh, at points where the ground state's bands lie at or near their edges, and where its own levels pointed to a narrower gap. So a place that symmetry doesn't fix is usually taken from those bands, and is only rough.", "The change that spin–orbit coupling makes to the gap is from HSE06 made self-consistent with it.", "Coordinates of k are in the reciprocal axes of the conventional cell."], "structure": {"cell": {"a": 7.921, "b": 9.068, "c": 9.683, "alpha": 115.24, "beta": 96.84, "gamma": 103.94}, "sites": [["Os", "2i", 0.1625, 0.3091, 0.1298], ["C", "2i", 0.087, 0.4707, 0.2795], ["C", "2i", 0.1257, 0.8931, 0.2578], ["C", "2i", 0.1325, 0.986, 0.1721], ["C", "2i", 0.1637, 0.9763, 0.4196], ["C", "2i", 0.1798, 0.437, 0.023], ["C", "2i", 0.2042, 0.1552, 0.4987], ["C", "2i", 0.2051, 0.24, 0.4106], ["C", "2i", 0.2139, 0.9578, 0.9349], ["C", "2i", 0.2732, 0.8405, 0.8167], ["C", "2i", 0.3824, 0.1794, 0.8946], ["C", "2i", 0.3867, 0.8955, 0.739], ["C", "2i", 0.4337, 0.4562, 0.2618], ["C", "2i", 0.443, 0.0702, 0.7788], ["O", "2i", 0.0502, 0.5773, 0.3781], ["O", "2i", 0.2027, 0.5199, 0.9585], ["N", "2i", 0.1057, 0.8957, 0.0117], ["N", "2i", 0.1691, 0.1597, 0.251], ["N", "2i", 0.2677, 0.1267, 0.97], ["H", "2i", 0.0991, 0.7557, 0.1922], ["H", "2i", 0.163, 0.9036, 0.484], ["H", "2i", 0.2316, 0.2271, 0.6257], ["H", "2i", 0.2329, 0.7083, 0.7947], ["H", "2i", 0.2341, 0.3782, 0.4671], ["H", "2i", 0.4342, 0.805, 0.6504], ["H", "2i", 0.4247, 0.3158, 0.9303], ["H", "2i", 0.4594, 0.5953, 0.3161], ["H", "2i", 0.4683, 0.4263, 0.3576], ["H", "2i", 0.4671, 0.8794, 0.278], ["H", "2i", 0.4716, 0.5727, 0.8116]], "relaxed_in": "r²SCAN+rVV10", "starting_structure": "a measured one from the Crystallography Open Database"}, "values": {"band_gap_eV": 3.04, "gap_type": "indirect", "valence_top_at": "near k = (0.16, −0.43, 0.27)", "conduction_bottom_at": "near k = (0.3, 0.31, −0.25)", "least_direct_gap_eV": 3.11, "least_direct_gap_at": "near k = (0.05, 0.36, −0.27)", "band_gap_with_spin_orbit_eV": 3.03, "least_direct_gap_with_spin_orbit_eV": 3.09}, "ground_state": {"method": "r²SCAN+rVV10", "program": "dft", "energy_above_hull_meV_per_atom": 217, "band_gap_eV": 2.29, "band_gap_with_spin_orbit_eV": 2.28, "magnetic_order": "none"}, "run_times": {"this_property": ["HSE06 single point with band energies (60 atoms, 3×3×3 k-mesh, bands at 10 k-points): 87 s on 32 vCPUs (Intel Xeon).", "HSE06 single point with band energies (60 atoms, 8 k-points, bands at 3 k-points): 25 s on 16 vCPUs (Intel Xeon).", "HSE06+SOC single point with band energies (60 atoms, 8 k-points, bands at 3 k-points): 2.5 min on 32 vCPUs (Intel Xeon).", "Together these used 2.2 vCPU-hours."]}}